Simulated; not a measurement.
{"formula": "MgCoMnO4", "space_group": "P2/m", "property": "refractive index and optical absorption", "method": {"name": "r²SCAN+U by independent particles, moved to HSE06's gap, without excitons, local fields, phonons or spin–orbit coupling", "program": "dft", "known_error": "We have no test on magnets, and in our tests on 54 other crystals with direct gaps over 1.2 eV, it missed the refractive index measured below the gap by 3% on average."}, "notes": ["In a magnet one shift for all transitions is crude, and those within an ion's own shell, which colour many such crystals, are missing.", "The onsets share the error of HSE06's gap. In our tests on 44 magnetic insulators of 3d metals, HSE06 missed the measured gap, mostly an edge of absorption, by 0.7 eV on average, and was usually too wide.", "The remaining notes are on the crystal's structure and ground state.", "In our tests on oxides, the gap in r²SCAN with a U missed measured ones by 0.5 eV on average, and was about as often too wide as too narrow.", "r²SCAN+U can choose the wrong magnetic order, or give one to a crystal that really has none."], "caution": "The crystal's structure or ground state is in some doubt; see the notes after the results.", "values": {"refractive_index_at_long_wavelengths": 2.15, "electronic_permittivity": 4.63, "refractive_index_at_589_nm": 2.27, "refractive_index_at_589_nm_by_polarisation": {"at 33° from c": 2.11, "at 14° from a": 2.27, "along b": 2.41}, "birefringence_at_long_wavelengths": 0.231, "birefringence_at_589_nm": 0.293, "abbe_number": 11, "onset_of_direct_absorption_at_1_per_μm_eV": 3.02, "onset_above_band_gap_eV": 0.02, "onset_of_direct_absorption_at_10_per_μm_eV": 3.05, "direct_absorption_at_589_nm_per_μm": 0, "efficiency_of_an_ideal_solar_cell_0.5_μm_thick_by_direct_absorption_percent": 4.4}, "structure": {"cell": {"a": 5.175, "b": 2.913, "c": 5.134, "beta": 108.88}, "sites": [["Mg", "1a", 0, 0, 0], ["Co", "1g", 0.5, 0, 0.5], ["Mn", "1f", 0, 0.5, 0.5], ["O", "2m", 0.2075, 0, 0.71], ["O", "2n", 0.2221, 0.5, 0.2692]], "relaxed_in": "r²SCAN+U (U = 2.3 eV on Co and 1.7 eV on Mn)", "starting_structure": "a calculated one from the Materials Project"}, "ground_state": {"method": "r²SCAN+U", "program": "dft", "energy_above_hull_meV_per_atom": 30, "magnetic_order": "antiferromagnetic"}, "notes_on_the_results": {"notes": ["Every transition is moved up by 0.87 eV, which makes the least direct gap 3.02 eV, as in HSE06. That is also its band gap, to within 0.02 eV.", "The transition across r²SCAN+U's least direct gap is weak: its Kane energy 2|p|²/m is 0.14 eV, as a mean over polarisations. The first transition at that point whose mean Kane energy is 1 eV or more lies 2.01 eV higher. But absorption is strong just above that gap, so the transition across the least direct gap doesn't describe the edge.", "Some polarisation reaches 1 per μm at 3.02 eV, and at 3.36 eV all of them do, a spread of 0.34 eV. The first polarisation lies along b and the last along c, 90° apart.", "Up to 10 eV, the mean ε₂, smoothed by 0.1 eV, has peaks of 1.7 at 3.6 eV, 5.8 at 4.6 eV, 6.8 at 6.7 eV and 3.9 at 7.9 eV.", "Sunlight (AM1.5G) offers 1.9 mA/cm² above the band gap of 3.00 eV, of which a film 500 nm thick on a mirror, with no reflection at its front, absorbs 1.8. With only the radiative loss of a perfect absorber with that gap, a film's efficiency would be 4.4%.", "The remaining notes are on the crystal's structure and ground state.", "In rougher runs, whose k-points may differ, another magnetic order lies only 0.5 meV per Co or Mn atom above the one that is given, and has a gap in r²SCAN+U that is about 0.3 eV narrower."]}, "run_times": {"this_property": ["HSE06 single point with band energies (14 atoms, 48 k-points, bands at 4 k-points, spin-polarised): 43 s on 16 vCPUs (AMD EPYC).", "r²SCAN+U single point with independent-particle optics (14 atoms, 252 k-points, 126-point k-mesh for the optics, 122 bands, k·p interpolation between the k-points, spin-polarised): 48 s on 16 vCPUs (AMD EPYC).", "r²SCAN+U single point with independent-particle optics (14 atoms, 252 k-points, 1 k-point for the optics, 40 empty bands, spin-polarised): 39 s on 16 vCPUs (AMD EPYC).", "Together these used 35 vCPU-minutes."]}}